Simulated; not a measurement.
{"material": "A monolayer of SnS, of SnS's type, at +2% strain along x (with y held)", "series": ["A monolayer of SnS: the strain along x (with y held) changes"], "method": "Plane-wave PAW DFT in VASP, with static nuclei and a dipole correction, for a free-standing layer. It's relaxed in r²SCAN+rVV10 at 500 eV and 10×10 k-points, and everything is relaxed again in each of r²SCAN, PBEsol and LDA. The strain is from each method's own relaxed lattice (positive is tensile), and is held. No larger cell was tried, so an antipolar or other form could lie lower. HSE06 gives single points on the r²SCAN+rVV10 structures, at 350 eV and 8×8 k-points. Levels are generalised Kohn–Sham ones, on the mesh and the lines of symmetry, or for HSE06 on its mesh and at the main method's edges and valleys. Spin–orbit coupling is left out unless it's named, and starts with spin were tried in r²SCAN+rVV10. The layer's type of structure is assumed, and it may never have been made in that form. The polar form is tested by shaking it and relaxing it again without symmetry, in one cell. A reversal is the same in every cell, on the polar form's lattice. Its path is a climbing-image elastic band without symmetry, by way of the lowest of several forms that lie midway between the polarities. Any other of those that lies under that band's top gets a band too, and the lowest top, to within 1%, is the barrier. It's tested for a lower way beside it, by its curvatures or, if it's a midway form, by a shake. HSE06's barrier is only the highest of its energies at the summits and wells of r²SCAN+rVV10's path, and not its own saddle's. Real layers switch by nuclei and moving walls, so the barrier gives no coercive field or Curie temperature. The FFT grids are set by hand, so that compared runs share them, and VASP warns wherever one is under its accurate size.", "definitions": "The layer has two puckered planes, in a rectangular cell of 4 atoms. Its polar shift is the metals' along x (armchair), against the chalcogens that they face across the layer. The polarisation is the dipole per area, from Berry phases on the straight way from no shift, and the effective charge is a metal's share of that dipole over the shift. The barrier is the top of the path over the polar form, with that form's lattice held.", "known_errors": ["Against measurements, r²SCAN+rVV10's mean absolute error, as a share of their mean, is 0.4% for lattice constants (16 values; 8% in changes between like cases, with 15 of 16 the right way; mark met); 21% for polar displacements in the types of NbOI₂ and CuInP₂S₆ (8 values, mostly too low; 33% in changes between like cases, with 5 of 5 the right way; mark missed); 5% for the metals' pairing in NbOI₂'s type (3 values, mostly too high; 16% in changes between like cases, with 3 of 3 the right way; mark met); and it's right on whether one cell is polar, antipolar or centred for 17 of 17 compounds (mark met). The marks are our own, and were set beforehand. Nearly all those measurements are of bulk crystals, and some at room temperature. They don't include the lattices of SnS, SnSe, GeS or GeSe, on which the methods differ far more.", "Polarisations and barriers weren't checked against measurements. In an early sample of these monolayers, r²SCAN+rVV10's barriers differ from the RPA's by 4.6% (4 cases, mostly above, and 8% at worst). A barrier depends steeply on the lattice. Repeats with other shakes and four times the search found no lower form, and moved the relaxed barriers by up to 0.2 meV a cell in SnS, GeSe and In₂Se₃, and 2.5 meV (0.9%) in CuInP₂S₆.", "In an early sample, Quantum ESPRESSO differs from VASP by 0.1% (2 cases, mostly below, and 0.8% at worst) in the polarisation, and 3.0% (2 cases, and 47% at worst) in the barrier. Each such percentage is the sum of the differences' sizes over the sum of the values'. A later case can differ by more than the sample's worst.", "Band edges and gaps weren't checked against measurements. These methods' gaps, HSE06's included, are usually under a free layer's quasiparticle gap."], "verdict": {"r²SCAN+rVV10": "The polar form is a local minimum.", "r²SCAN": "The polar form is a local minimum.", "PBEsol": "The polar form is a local minimum.", "LDA": "The polar form is a local minimum.", "methods_agree_on_whether_it_has_a_stable_polar_form": "yes"}, "form_relaxed_from_a_polar_start": {"r²SCAN+rVV10": {"lattice_A": [4.423, 3.965], "thickness_A": 2.94, "polar_shift_A": 0.476}, "r²SCAN": {"lattice_A": [4.575, 3.946], "thickness_A": 2.92, "polar_shift_A": 0.561}, "PBEsol": {"lattice_A": [4.17, 4.045], "thickness_A": 2.81, "polar_shift_A": 0.229}, "LDA": {"lattice_A": [4.108, 4.001], "thickness_A": 2.83, "polar_shift_A": 0.199}, "r²SCAN+rVV10_bonds_A": ["Sn: 1 S at 2.57, 2 S at 2.67, 2 S at 3.36"], "tension_along_x_and_y_N_per_m": {"r²SCAN+rVV10": [0.28, 0.32], "r²SCAN": [0.24, 0.3], "PBEsol": [0.49, 0.39], "LDA": [0.49, 0.34]}, "polarisation_pC_per_m": {"r²SCAN+rVV10": 366.0, "r²SCAN": 404.0, "PBEsol": 206.0, "LDA": 190.0, "HSE06": 364.0}, "effective_charge_e": {"r²SCAN+rVV10": 4.2, "r²SCAN": 4.1, "PBEsol": 4.8, "LDA": 4.9, "HSE06": 4.2}, "gap_eV": {"r²SCAN+rVV10": 1.886, "r²SCAN": 1.95, "PBEsol": 1.235, "PBEsol with spin–orbit coupling": 1.167, "LDA": 1.195, "HSE06": 2.238}, "valence_and_conduction_edges_against_the_vacuum_above_eV": {"r²SCAN+rVV10": [-5.002, -3.116], "r²SCAN": [-5.077, -3.127], "PBEsol": [-4.521, -3.286], "PBEsol with spin–orbit coupling": [-4.524, -3.358], "LDA": [-4.653, -3.458], "HSE06": [-5.185, -2.948]}, "their_places": {"r²SCAN+rVV10": ["Γ", "0.80 of the way from Γ to Y"], "PBEsol with spin–orbit coupling": ["0.79 of the way from Γ to X", "0.80 of the way from Γ to Y"], "HSE06": ["Γ", "0.80 of the way from Γ to Y"]}}, "other_forms'_energies_on_that_lattice_meV_per_cell": {"with no polar shift": {"r²SCAN+rVV10": 179.76, "r²SCAN": 307.55, "PBEsol": 12.58, "LDA": 7.85, "HSE06": 168.79}, "with the shift turned along y": {"r²SCAN+rVV10": 165.21, "r²SCAN": 284.58, "PBEsol": 11.45, "LDA": 7.46}, "with the cell's two metals shifted opposite ways": {"r²SCAN+rVV10": 89.21, "r²SCAN": 111.02, "PBEsol": "relaxes to no shift", "LDA": "relaxes to no shift"}, "relaxed from a start with the two planes slid opposite ways, and the metals close together between the chalcogens": {"r²SCAN+rVV10": 343.63, "r²SCAN": 276.16, "PBEsol": 384.29, "LDA": 422.87}}, "reversal_with_the_lattice_held": {"barrier_meV_per_cell": {"r²SCAN+rVV10": 131.07, "r²SCAN": 208.98, "PBEsol": 11.45, "LDA": 7.59, "HSE06": 122.31}, "methods_agree_that_the_top_is_above_the_polar_form": "yes", "route": {"r²SCAN+rVV10": "By the form with the cell's two metals shifted opposite ways, with a top on each side of that.", "r²SCAN": "By the form with the cell's two metals shifted opposite ways, with a top on each side of that.", "PBEsol": "By the form with the shift turned along y, which is its top to within 0.5 meV.", "LDA": "By the form with the shift turned along y, which is its top to within 0.5 meV."}, "r²SCAN+rVV10_path": {"note": "The second half is the first one's image.", "distance_over_all_atoms_A": [0.0, 0.15, 0.32, 0.49, 0.67, 0.85], "energy_meV_per_cell": [0.0, 27.9, 100.2, 131.1, 107.1, 89.2], "polar_shift_A": [0.48, 0.39, 0.27, 0.15, 0.05, 0.0], "bonds_at_the_top_A": ["Sn: 1 S at 2.54, 1 S at 2.80, 1 S at 2.94, 1 S at 3.05, 1 S at 3.18", "Sn: 1 S at 2.56, 1 S at 2.70, 1 S at 2.73, 1 S at 3.27, 1 S at 3.29"], "largest_force_left_at_the_top_eV_per_A": 0.014}}, "r²SCAN+rVV10_structure_relaxed_from_a_polar_start": {"cell_A": [[4.4226, 0.0, 0.0], [0.0, 3.9647, 0.0], [0.0, 0.0, 17.0]], "fractional_positions": {"Sn": "0.0992 0.0000 0.5865; 0.5992 0.5000 0.4135", "S": "0.4917 0.5000 0.5621; 0.9917 0.0000 0.4379"}}, "run_times": ["r²SCAN+rVV10 relaxation in VASP, 3 runs (4 atoms): 482 to 1,069 s each on 16 vCPUs (AMD EPYC).", "r²SCAN+rVV10 relaxation in VASP, 6 runs (4 atoms): 230 to 1,038 s each on 8 vCPUs (AMD EPYC).", "r²SCAN+rVV10 single point and bands in VASP (4 atoms): 126 s on 16 vCPUs (Intel Xeon).", "r²SCAN+rVV10 elastic band in VASP, 2 runs (4 atoms): 380 to 1,883 s each on 32 vCPUs (AMD EPYC).", "r²SCAN+rVV10 Berry phases in VASP (4 atoms): 1,172 s on 16 vCPUs (AMD EPYC).", "r²SCAN relaxation in VASP, 6 runs (4 atoms): 278 to 523 s each on 8 vCPUs (AMD EPYC, Intel Xeon).", "r²SCAN single point and bands in VASP (4 atoms): 207 s on 16 vCPUs (AMD EPYC).", "r²SCAN relaxation in VASP, 2 runs (4 atoms): 439 to 456 s each on 16 vCPUs (AMD EPYC, Intel Xeon).", "r²SCAN elastic band in VASP (4 atoms): 1,751 s on 32 vCPUs (Intel Xeon).", "r²SCAN Berry phases in VASP (4 atoms): 379 s on 16 vCPUs (AMD EPYC).", "PBEsol relaxation in VASP, 8 runs (4 atoms): 88 to 712 s each on 8 vCPUs (AMD EPYC, Intel Xeon).", "PBEsol single point and bands in VASP (4 atoms): 60 s on 16 vCPUs (AMD EPYC).", "PBEsol single point and bands with spin–orbit coupling in VASP (4 atoms): 182 s on 32 vCPUs (AMD EPYC).", "PBEsol elastic band in VASP (4 atoms): 384 s on 32 vCPUs (AMD EPYC).", "PBEsol Berry phases in VASP (4 atoms): 218 s on 16 vCPUs (AMD EPYC).", "LDA relaxation in VASP, 8 runs (4 atoms): 74 to 709 s each on 8 vCPUs (AMD EPYC, Intel Xeon).", "LDA single point and bands in VASP (4 atoms): 48 s on 16 vCPUs (AMD EPYC).", "LDA elastic band in VASP (4 atoms): 570 s on 32 vCPUs (AMD EPYC).", "LDA Berry phases in VASP (4 atoms): 173 s on 16 vCPUs (AMD EPYC).", "HSE06 single point in VASP, 4 runs (4 atoms): 596 to 1,247 s each on 32 vCPUs (AMD EPYC, Intel Xeon).", "r²SCAN+rVV10 single points with spin in VASP (4 atoms): 314 s on 16 vCPUs (AMD EPYC).", "r²SCAN+rVV10 single points with spin in VASP (4 atoms): 515 s on 8 vCPUs (AMD EPYC).", "HSE06 Berry phases in VASP (4 atoms): 1,141 s on 16 vCPUs (AMD EPYC)."]}